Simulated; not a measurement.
{"property": "XPS core-level shifts at a defect", "host": "4H-SiC", "formula": "SiC", "space_group": "P6_3mc", "defect": "Ge on a site of Si next to Ge on a site of Si", "symbol": "Ge_Si–Ge_Si(0)", "charge": 0, "series": ["Core-level shifts of Ge in 4H-SiC", "Core-level shifts of the host's atoms around a guest on a site of Si next to Ge on a site of Si in 4H-SiC"], "method": "Every value is calculated by DFT, and not measured, in the plane-wave PAW program VASP 6.6.1. The cell has 160 sites, on a lattice from r²SCAN in our DFT code, with one mean-value k-point, a cutoff of 410 eV, a finer grid for the density than usual and the PAW files C, Ge_d_GW and Si_GW. The start is the lowest state of this charge in an earlier search of many sites, shapes and spins, in r²SCAN and HSE06. Its relaxation is in the meta-GGA r²SCAN, as a closed shell. That state's bonds, charges and core levels are used to choose at most three atoms, within 5.5 Å of the defect. On that structure, r²SCAN, the screened hybrid HSE06 and the GGA PBEsol give each one's binding energy as the difference of two total energies (ΔSCF), without and with a whole core hole. Its electron leaves the cell, the valence electrons relax, and the atoms and the other core electrons are held. The hole has no spin, and there is no spin–orbit coupling. Such an energy holds a constant of the PAW file, so only its shift is given, from a reference in the same supercell. Our own code aligns each cell with the perfect one by its far atoms' core levels, and takes out the potential of a charged defect's images, as Kumagai and Oba's point charges (Phys. Rev. B 89, 195205) in the crystal's calculated static permittivity. Bader charges are from critic2, with the smooth valence density summed in the whole density's basins, so they can differ from all-electron ones. The warm-ups start from neutral atoms' density, which in a charged cell draws a harmless warning from VASP's mixer (BRMIX).", "definitions": "A positive shift is to a higher binding energy. It's that between two peaks of one sample, with one Fermi level, in the limit of few defects. A defect that moves the Fermi level also moves all the peaks together, which isn't counted. A charged defect's own potential is counted, with no screening by free carriers or by a nearby defect of the other sign. The initial-state part is from the Kohn–Sham core level in the ground state, and the screening part is the rest, which is negative where the electrons screen the hole better than at the reference. The final state is the one that an SCF with a closed shell reached, and there are no satellites, widths or intensities. Few atoms lie beside a dilute defect, so a shift doesn't show that its peak could be seen. A small v is a vacancy.", "lab_check": "This method missed its lab check, whose mark was a mean miss of 25%. On 36 shifts of a host's atom with one or two known bonds changed, r²SCAN's mean miss was 0.63 eV, or 56% of the measured shifts' mean size (59% in HSE06 and 52% in PBEsol). Of the 34 that were measured at 0.3 eV or more, it gave 33 the right sign and 1 almost no shift, but it gave the smaller shift of Si–H in silicon the wrong sign. All are lines of O, C, Si, Ge or As, so no metal's line was checked, and none was measured at a lone defect in a bulk crystal. They are of the same bond at a surface, at an interface or in a film, where its strain, screening and charge differ. Our shift was too large in 13 of the 14 where our defect was charged (mostly O–H), and too small in 15 of the 22 where it was neutral. On 6 shifts between two forms of a guest, mostly in heavily doped or implanted samples, r²SCAN's mean miss was 2.55 eV (89%), with every sign right. Most of that miss is from two shifts in SiO₂ between forms of opposite charge, which it made about 2.5 times too large.", "known_error": "In our tests in r²SCAN, a cell about twice as large moved 35 shifts at 16 charged defects by a mean 0.02 eV (1.5% of their mean size) and at most 0.08, and 12 shifts at 6 neutral ones by a mean 0.04 eV (6%) and at most 0.15, at a deep defect in silicon. A cutoff of 600 eV with harder PAW files for the light elements moved 20 shifts by a mean 0.01 eV (0.7%). Like atoms' core levels in the perfect cells differ by up to 0.04 eV, and mostly by under 0.01, so a shift of under 0.1 eV means little. Searching 61 defects again, with three times the random moves, found a lower state at 7 of their 183 stable charges (4%).", "lines": [{"line": "Ge 2p", "atom": "Ge1", "which": "the defect's own Ge", "neighbours_in_r²SCAN": "4 C at 1.95 to 1.97 Å", "Bader_charge_in_r²SCAN_e": 1.5, "against": "the line of Ge_Si(0) in the same crystal", "shift_eV": {"r²SCAN": -0.03, "HSE06": -0.04, "PBEsol": -0.03}, "agreement_between_methods": "The three methods agree that it's within 0.1 eV of zero. They span 0.01 eV.", "parts_in_r²SCAN_eV": {"initial_state": -0.04, "screening": 0.01}, "alignment_and_images_included_in_r²SCAN_eV": -0.03, "reference_sites_in_r²SCAN": [{"neighbours": "4 C at 1.96 Å", "Bader_charge_e": 1.49}]}, {"line": "C 1s", "atom": "C3", "which": "the C whose bonds the defect changes most, or one of several such, which is on or near a site of its own, 1.9 Å from the nearest part of the defect", "neighbours_in_r²SCAN": "2 Si at 1.86 to 1.87 Å and 2 Ge at 1.94 to 1.95 Å", "Bader_charge_in_r²SCAN_e": -2.17, "against": "the line of C on the same kind of site in the perfect crystal", "shift_eV": {"r²SCAN": 0.07, "HSE06": 0.07, "PBEsol": 0.09}, "shift_from_the_mean_line_of_all_its_sites_eV": {"r²SCAN": 0.1, "HSE06": 0.1, "PBEsol": 0.12}, "agreement_between_methods": "The three methods agree that it's within 0.1 eV of zero. They span 0.02 eV.", "parts_in_r²SCAN_eV": {"initial_state": 0.25, "screening": -0.18}, "alignment_and_images_included_in_r²SCAN_eV": -0.05, "reference_sites_in_r²SCAN": [{"share": 0.5, "neighbours": "4 Si at 1.88 to 1.90 Å", "Bader_charge_e": -2.77, "shift_from_the_mean_eV": -0.03}, {"is_this_atom's": true, "share": 0.5, "neighbours": "4 Si at 1.89 Å", "Bader_charge_e": -2.77, "shift_from_the_mean_eV": 0.03}]}], "structure_in_r²SCAN": {"shape": "One Ge lies on a 4-fold site of Si, with 4 C at 1.95 to 1.97 Å. One Ge lies on a 4-fold site of Si, with 4 C at 1.94 to 1.97 Å. Those two atoms are 3.11 Å apart. The site of Si that holds Ge is of kind 2 of 2, which has 4 C at 1.89 to 1.90 Å in the perfect crystal. The site of Si that holds Ge is of kind 2 of 2, which has 4 C at 1.89 to 1.90 Å in the perfect crystal.", "largest_force_eV_per_Å": 0.02, "triplet_above_the_closed_shell_at_this_structure_and_k_point_eV": 3.04, "nearest_and_most_shifted_atoms": {"columns": "atom, x, y and z (Å from the defect's middle), Bader charge (e), and initial-state shift (eV; C 1s, Ge 2p and Si 2p) from its own site in the perfect crystal, or for one of the defect's own atoms from its reference", "rows": ["Ge1 0.777 -1.345 0.000 +1.50 -0.04", "Ge2 -0.777 1.345 0.000 +1.50 -0.04", "C3 0.825 0.477 -0.680 -2.17 +0.25", "C4 2.369 -2.259 -0.657 -2.48 +0.08", "C5 -0.773 3.182 -0.656 -2.48 +0.08", "C6 -0.831 -2.255 -0.654 -2.47 +0.14", "C7 -2.369 0.409 -0.654 -2.47 +0.14", "C8 0.768 -1.333 1.966 -2.47 +0.15", "C9 -0.770 1.332 1.966 -2.47 +0.15", "Si10 2.317 -4.008 -0.002 +2.78 -0.07", "Si11 -2.313 4.011 -0.002 +2.78 -0.07", "Si12 3.863 -1.338 -0.002 +2.77 -0.04", "Si13 0.772 4.015 -0.002 +2.77 -0.04", "Si14 -0.782 -4.011 -0.001 +2.77 -0.04", "Si15 -3.865 1.328 -0.001 +2.77 -0.03", "Si16 -0.771 3.116 2.535 +2.78 -0.02", "Si17 -2.338 -1.350 -0.003 +2.78 -0.08"]}, "references": {"Ge_Si(0)": "One Ge lies on a 4-fold site of Si, with 4 C at 1.96 Å. The site of Si that holds Ge is of kind 2 of 2, which has 4 C at 1.89 to 1.90 Å in the perfect crystal."}, "primitive_cell_Å": ["3.0779 0.0000 0.0000", "-1.5390 2.6655 0.0000", "0.0000 0.0000 10.0772"], "supercell_matrix": [[0, 4, 0], [2, -1, -1], [-5, -2, 0]], "nearest_image_Å": 12.3}, "run_times": ["r²SCAN relaxation in VASP, with core levels and a triplet's single point, 2 runs (160 atoms): 374 to 444 s each on 16 vCPUs (AMD EPYC, Intel Xeon).", "r²SCAN relaxation of the perfect cell in VASP, with core levels (160 atoms): 178 s on 16 vCPUs (AMD EPYC).", "r²SCAN single point in VASP, and its Bader charges in critic2, 3 runs (160 atoms): 326 to 429 s each on 16 vCPUs (AMD EPYC).", "r²SCAN single points without a core hole and with each, in VASP, from a semilocal warm-up, 3 runs (160 atoms): 279 to 815 s each on 16 vCPUs (AMD EPYC, Intel Xeon).", "HSE06 single point without a core hole, in VASP, from a semilocal warm-up, 3 runs (160 atoms): 427 to 898 s each on 16 vCPUs (AMD EPYC).", "HSE06 single point with a core hole, in VASP, from a semilocal warm-up, 5 runs (160 atoms): 405 to 735 s each on 16 vCPUs (AMD EPYC, Intel Xeon).", "PBEsol single points without a core hole and with each, in VASP, from a semilocal warm-up, 3 runs (160 atoms): 99 to 289 s each on 16 vCPUs (AMD EPYC, Intel Xeon).", "PBEsol single point without a core hole, in VASP, from a semilocal warm-up (160 atoms): 79 s on 16 vCPUs (AMD EPYC)."]}